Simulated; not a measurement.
{"material": "amorphous SiO₂/largely crystalline HfO₂ with an oxide layer of 75% Al and 25% La", "family": "dipole layers between amorphous silica and largely crystalline hafnia", "design": {"dopant": "Al", "codopant": "La", "share": 25}, "added_cations_1e14_per_cm2": {"Al": 5.44, "La": 1.81}, "method": "Learned potentials made this structure. NEP89 quenched the two films, and PET-MAD relaxed them, and then, with every mass set to 25 u, melted the middle of the stack at 5000 K, held it at 3200 K for 4.5 ps, cooled it to 1400 K in 9 ps and then to 100 K, and relaxed it. r²SCAN at 500 eV (PAW, Γ point, dipole correction) then relaxed it for up to 12 steps, towards 0.12 eV/Å. Atoms tagged 0 stayed where the potentials put them, and those tagged 2 moved as one body. The undoped stacks' and crystalline oxides' values were calculated beforehand in the DFT code, with the same PAW files. A threshold shift is the vacuum step of a blank, which is the same stack with a layer of HfO₂, less this stack's.", "check_against_measurements": "This method missed its check: for six elements, differences between mean shifts were 0.32 V off, where 0.25 was allowed and predicting no change gives 0.44. That supports a large change's direction, and not its size. The other quantities are unchecked. Measured with Al alone, in other stacks: +40 mV for each 10¹⁴/cm² (Suarez-Segovia et al., IEEE Electron Device Letters), and +0.12 V for 0.56 nm of its oxide (Zheng et al., IEEE Transactions on Electron Devices, 2022).", "limits": "There is no silicon channel, gate metal or fixed charge, and the layer was put at the interface by hand. The potentials have no explicit long-range electrostatics. PET-MAD's energies favour large dipoles more than r²SCAN's do, so it probably exaggerates differences between layers. The slab's free faces can set its gap. The melt's height is fixed by an assumed volume for each oxide, which the added thickness mostly repeats.", "note": "This is one small glass. Its step scatters from glass to glass by 0.6 to 1.2 V, depending on the layer, so only the mean of many is a prediction. A state's shares are as the DFT code divides it among the atoms, and another division would give other shares.", "zero_of_the_shifts": "The blank only adds HfO₂ to HfO₂, which should shift nothing, yet its vacuum step lies 0.26 ± 0.05 V from that of the stack with no layer, for an unknown cause. So the zero of these shifts is unsure by about that much, and those from the blank were mostly more negative than the measured ones. This layer's mean shift is negative from the blank and positive from the stack with no layer, so the calculation doesn't show which way it moves a threshold.", "threshold_shift_of_all_cells_V": {"mean": -0.22, "standard_error": 0.081, "cells": 126, "mean_from_the_stack_with_no_layer": 0.052}, "r2SCAN": {"vacuum_step_hafnia_less_silica_eV": -1.633, "slab_gap_eV": 4.094, "highest_filled_state_shares": {"Si": 0.0, "O": 0.94, "Hf": 0.05, "Al": 0.01, "La": 0.0}, "lowest_empty_state_shares": {"Si": 0.03, "O": 0.35, "Hf": 0.59, "Al": 0.03, "La": 0.01}, "threshold_shift_V": -0.672, "largest_force_left_eV_per_angstrom": 0.115, "dopants": {"Al": {"effective_coordination_number": 4.2, "oxygen_bond_angstrom": 1.785, "share_of_its_oxygens_on_Si": 0.61, "share_of_its_oxygens_on_Hf": 0.52}, "La": {"effective_coordination_number": 6.18, "oxygen_bond_angstrom": 2.492, "share_of_its_oxygens_on_Si": 0.56, "share_of_its_oxygens_on_Hf": 0.44}}, "Si_O_Si_bridges": 37, "oxygens_on_one_Si": 22, "O_O_bonds": 0}, "structure_from_the_learned_potentials": {"cell_angstrom": [10.5, 10.5, 29.0], "elements": "Si O Si Si Si O O Si O O Si O O O O O Si O Si O O O O Si O Si Si O O O O Si O O O Si Si Si O O O Si Si Si Si O Si O O O O O O Si O O Si O O O O O O O O O Si O O Si O O Hf Hf O O O O Hf O Hf O O O O O O O Hf O O O O Hf Hf O O O Hf Hf O O Hf Hf O O O Hf O O O O O O O Hf Hf O Hf O O O O O O O O Hf O Hf O Hf Hf O O Hf O Hf O Hf O Hf Hf O O O O Al O O Al La O O O La O O O Al O Al Al Al", "tags": "00010100000110000111010101100011010000111011011010101100001101001110101121222121112211121121222212212221221122112221221111221112121121122122111111111111111111111111", "positions_angstrom": [[4.517, 4.554, 6.313], [3.075, 4.313, 7.006], [4.161, 9.939, 6.33], [8.138, 3.578, 15.196], [8.043, 7.101, 6.396], [3.968, 0.488, 10.42], [4.951, 3.144, 5.657], [3.866, 0.668, 8.811], [1.1, 3.578, 8.673], [8.564, 9.489, 8.762], [5.426, 1.963, 6.674], [5.482, 6.865, 12.26], [2.402, 9.443, 12.3], [9.339, 2.092, 8.401], [1.422, 2.11, 6.566], [8.844, 5.83, 5.799], [1.598, 0.598, 7.147], [8.387, 1.925, 15.019], [3.347, 0.224, 11.933], [8.149, 7.349, 13.557], [9.036, 8.365, 6.458], [3.65, 5.477, 10.852], [6.899, 2.22, 7.239], [6.321, 0.086, 12.138], [2.257, 0.732, 8.625], [5.227, 5.696, 11.186], [8.399, 9.602, 10.402], [7.51, 6.721, 7.894], [4.508, 1.939, 8.028], [8.569, 0.456, 6.505], [8.864, 8.162, 11.06], [9.302, 7.358, 12.402], [5.689, 4.797, 7.42], [3.307, 5.204, 13.523], [2.621, 10.382, 6.111], [6.006, 6.187, 8.192], [9.541, 4.578, 6.515], [8.461, 1.982, 7.02], [9.456, 4.432, 15.568], [5.941, 5.98, 9.772], [9.684, 5.777, 12.171], [9.264, 9.726, 7.294], [2.631, 5.506, 12.089], [3.688, 2.452, 15.361], [1.624, 3.633, 7.12], [6.971, 4.204, 16.163], [1.671, 8.201, 13.037], [5.227, 0.574, 5.859], [7.481, 3.825, 13.703], [0.638, 4.596, 6.256], [1.941, 6.953, 12.076], [5.017, 7.252, 7.472], [0.019, 8.212, 13.108], [5.55, 8.791, 16.512], [9.304, 4.631, 8.148], [4.519, 5.859, 5.322], [5.155, 7.275, 5.845], [0.322, 10.137, 7.339], [9.671, 3.664, 10.578], [4.808, 10.42, 12.659], [6.736, 7.377, 5.461], [3.786, 3.744, 16.396], [4.384, 8.617, 5.424], [4.37, 9.854, 7.97], [2.677, 5.405, 18.966], [1.453, 4.445, 11.753], [10.362, 4.341, 11.874], [8.979, 3.137, 5.998], [3.329, 1.054, 16.031], [10.008, 3.449, 9.034], [2.498, 1.482, 12.436], [10.255, 3.057, 12.918], [3.72, 2.943, 22.158], [0.262, 4.03, 17.157], [8.963, 1.532, 21.672], [3.722, 1.571, 23.632], [1.972, 4.061, 21.855], [1.39, 5.423, 16.049], [0.221, 2.947, 22.153], [7.245, 8.058, 19.989], [5.339, 1.35, 19.523], [5.607, 2.425, 17.951], [5.468, 1.533, 21.672], [3.718, 6.831, 23.603], [5.932, 7.815, 17.774], [7.117, 0.301, 19.687], [0.138, 2.499, 20.071], [1.975, 9.318, 21.844], [6.882, 3.94, 18.175], [7.423, 10.169, 13.306], [7.22, 4.392, 23.676], [10.348, 5.687, 18.38], [3.717, 4.389, 23.678], [0.223, 8.201, 22.124], [5.468, 5.539, 23.242], [8.968, 4.058, 21.861], [8.859, 3.241, 18.094], [3.726, 9.627, 23.662], [8.973, 0.277, 23.25], [2.023, 7.086, 19.411], [5.468, 4.059, 21.866], [0.222, 4.391, 23.67], [7.223, 8.198, 22.128], [2.468, 10.209, 17.241], [0.219, 6.831, 23.596], [5.466, 6.786, 21.65], [2.007, 7.914, 17.492], [9.083, 6.728, 19.483], [5.477, 9.316, 21.847], [1.972, 6.791, 21.646], [7.402, 5.593, 19.314], [8.966, 0.38, 17.934], [7.217, 1.573, 23.633], [0.224, 9.629, 23.662], [0.222, 1.572, 23.623], [8.833, 1.748, 19.474], [3.724, 8.199, 22.125], [7.217, 6.831, 23.604], [8.886, 1.389, 12.936], [5.117, 4.991, 18.578], [8.797, 9.287, 15.546], [6.762, 1.682, 12.145], [8.964, 6.788, 21.646], [7.227, 9.628, 23.667], [0.316, 2.18, 16.428], [4.907, 2.59, 14.292], [1.171, 0.237, 18.639], [1.972, 5.539, 23.234], [4.024, 6.2, 15.734], [7.217, 2.945, 22.159], [1.975, 3.14, 18.14], [7.576, 9.408, 18.336], [8.97, 5.539, 23.236], [0.225, 7.866, 20.058], [8.907, 7.944, 17.912], [5.475, 0.277, 23.251], [1.976, 1.535, 21.67], [9.827, 0.598, 16.039], [8.972, 9.316, 21.844], [1.976, 0.277, 23.248], [3.831, 7.823, 19.948], [1.978, 1.736, 19.552], [5.6, 6.736, 19.482], [3.805, 2.831, 19.972], [0.03, 0.811, 13.902], [7.162, 2.826, 20.028], [5.656, 4.331, 11.963], [7.631, 8.816, 14.392], [6.795, 9.848, 10.769], [3.691, 0.391, 18.912], [6.022, 3.025, 13.016], [10.368, 7.556, 16.114], [2.288, 3.038, 14.614], [6.165, 8.192, 15.132], [9.131, 0.33, 11.232], [5.83, 5.907, 14.226], [6.298, 10.131, 16.962], [0.837, 9.797, 16.138], [3.965, 8.941, 16.34], [3.582, 4.017, 18.335], [2.055, 7.904, 14.583], [2.837, 4.86, 15.235], [1.271, 2.088, 13.519], [2.973, 7.502, 16.026]]}, "structure_after_r2SCAN": {"cell_angstrom": [10.5, 10.5, 29.0], "elements": "Si O Si Si Si O O Si O O Si O O O O O Si O Si O O O O Si O Si Si O O O O Si O O O Si Si Si O O O Si Si Si Si O Si O O O O O O Si O O Si O O O O O O O O O Si O O Si O O Hf Hf O O O O Hf O Hf O O O O O O O Hf O O O O Hf Hf O O O Hf Hf O O Hf Hf O O O Hf O O O O O O O Hf Hf O Hf O O O O O O O O Hf O Hf O Hf Hf O O Hf O Hf O Hf O Hf Hf O O O O Al O O Al La O O O La O O O Al O Al Al Al", "tags": "00010100000110000111010101100011010000111011011010101100001101001110101121222121112211121121222212212221221122112221221111221112121121122122111111111111111111111111", "positions_angstrom": [[4.517, 4.554, 6.313], [3.075, 4.313, 7.006], [4.161, 9.939, 6.33], [8.419, 3.629, 15.007], [8.043, 7.101, 6.396], [4.067, 0.523, 10.397], [4.951, 3.144, 5.657], [3.866, 0.668, 8.811], [1.1, 3.578, 8.673], [8.564, 9.489, 8.762], [5.426, 1.963, 6.674], [5.577, 6.922, 12.191], [2.576, 9.464, 12.197], [9.339, 2.092, 8.401], [1.422, 2.11, 6.566], [8.844, 5.83, 5.799], [1.598, 0.598, 7.147], [8.623, 1.974, 14.891], [3.512, 0.26, 11.919], [8.363, 7.372, 13.511], [9.036, 8.365, 6.458], [3.801, 5.465, 10.721], [6.899, 2.22, 7.239], [6.487, 0.124, 12.112], [2.257, 0.732, 8.625], [5.344, 5.732, 11.144], [8.5, 9.586, 10.385], [7.51, 6.721, 7.894], [4.508, 1.939, 8.028], [8.569, 0.456, 6.505], [9.01, 8.147, 11.004], [9.486, 7.358, 12.332], [5.689, 4.797, 7.42], [3.434, 5.257, 13.356], [2.621, 10.382, 6.111], [6.006, 6.187, 8.192], [9.541, 4.578, 6.515], [8.461, 1.982, 7.02], [9.742, 4.483, 15.353], [6.083, 6.0, 9.758], [9.852, 5.786, 12.104], [9.264, 9.726, 7.294], [2.754, 5.526, 11.928], [3.964, 2.527, 15.233], [1.624, 3.633, 7.12], [7.273, 4.307, 15.965], [1.858, 8.21, 12.897], [5.227, 0.574, 5.859], [7.776, 3.833, 13.501], [0.638, 4.596, 6.256], [2.084, 6.986, 11.894], [5.017, 7.252, 7.472], [0.208, 8.214, 13.024], [5.803, 8.909, 16.345], [9.304, 4.631, 8.148], [4.519, 5.859, 5.322], [5.155, 7.275, 5.845], [0.322, 10.137, 7.339], [9.71, 3.619, 10.598], [4.977, 10.472, 12.64], [6.736, 7.377, 5.461], [4.086, 3.842, 16.234], [4.384, 8.617, 5.424], [4.37, 9.854, 7.97], [2.973, 5.487, 18.791], [1.578, 4.48, 11.547], [10.515, 4.344, 11.816], [8.979, 3.137, 5.998], [3.588, 1.132, 15.896], [10.008, 3.449, 9.034], [2.672, 1.502, 12.447], [10.502, 3.092, 12.888], [4.048, 3.069, 21.943], [0.539, 4.065, 16.948], [9.292, 1.658, 21.458], [4.051, 1.697, 23.417], [2.301, 4.187, 21.641], [1.639, 5.486, 15.883], [0.55, 3.073, 21.938], [7.563, 8.168, 19.779], [5.643, 1.445, 19.307], [5.915, 2.532, 17.753], [5.797, 1.659, 21.457], [4.046, 6.957, 23.388], [6.218, 7.925, 17.586], [7.418, 0.401, 19.48], [0.453, 2.636, 19.855], [2.304, 9.444, 21.629], [7.189, 4.044, 17.984], [7.63, 10.243, 13.248], [7.549, 4.518, 23.462], [10.606, 5.75, 18.15], [4.045, 4.515, 23.463], [0.552, 8.327, 21.909], [5.797, 5.665, 23.027], [9.297, 4.184, 21.646], [9.163, 3.293, 17.858], [4.055, 9.753, 23.447], [9.302, 0.403, 23.035], [2.357, 7.18, 19.228], [5.797, 4.185, 21.651], [0.551, 4.517, 23.456], [7.552, 8.324, 21.913], [2.721, 10.275, 17.08], [0.548, 6.957, 23.381], [5.794, 6.912, 21.435], [2.293, 7.996, 17.314], [9.409, 6.824, 19.279], [5.806, 9.442, 21.632], [2.301, 6.917, 21.431], [7.715, 5.697, 19.108], [9.288, 0.454, 17.774], [7.546, 1.699, 23.418], [0.553, 9.755, 23.447], [0.551, 1.698, 23.408], [9.154, 1.844, 19.274], [4.053, 8.325, 21.911], [7.546, 6.957, 23.39], [9.094, 1.457, 12.783], [5.425, 5.104, 18.37], [9.024, 9.346, 15.451], [6.945, 1.706, 12.018], [9.293, 6.914, 21.432], [7.556, 9.754, 23.452], [0.629, 2.233, 16.134], [5.188, 2.644, 14.179], [1.446, 0.347, 18.478], [2.3, 5.665, 23.02], [4.264, 6.267, 15.561], [7.546, 3.071, 21.944], [2.272, 3.228, 17.917], [7.873, 9.507, 18.126], [9.299, 5.665, 23.022], [0.551, 7.956, 19.847], [9.219, 8.039, 17.732], [5.804, 0.403, 23.036], [2.305, 1.661, 21.456], [10.084, 0.64, 15.872], [9.301, 9.442, 21.63], [2.304, 0.403, 23.033], [4.16, 7.929, 19.73], [2.287, 1.853, 19.346], [5.929, 6.837, 19.284], [4.124, 2.951, 19.751], [0.199, 0.797, 13.74], [7.491, 2.937, 19.814], [5.83, 4.396, 11.915], [7.873, 8.876, 14.292], [6.911, 9.812, 10.78], [3.986, 0.491, 18.723], [6.264, 3.068, 12.888], [10.644, 7.574, 15.943], [2.563, 3.122, 14.508], [6.389, 8.274, 14.977], [9.283, 0.322, 11.132], [6.082, 5.965, 14.117], [6.557, 10.249, 16.789], [1.109, 9.86, 15.961], [4.222, 9.034, 16.162], [3.889, 4.121, 18.139], [2.287, 7.925, 14.424], [3.078, 4.921, 15.068], [1.462, 2.111, 13.542], [3.247, 7.589, 15.844]]}, "run_times": ["melt and quench of 2 cells with the learned potential PET-MAD, 64 runs (164 atoms): 3,128 to 5,920 s each on 4 vCPUs (AMD EPYC).", "r²SCAN relaxation, 128 runs (164 atoms): 128 to 1,549 s each on 16 vCPUs (AMD EPYC, Intel Xeon).", "HSE06 single point, 4 runs (164 atoms): 584 to 747 s each on 16 vCPUs (Intel Xeon)."]}